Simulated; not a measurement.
{"formula": "Sc3Co2Si4", "space_group": "C2/m", "property": "plasma frequency and Fermi velocity", "method": {"name": "r²SCAN", "program": "The DFT code and BoltzTraP2 26.3.1", "known_error": "In our tests on 28 metals, its plasma frequencies missed the measured ones by 13% in the median and were mostly too high, most of all in the magnets Fe and FeSn, at 1.7 and 2.6 times the measured."}, "notes": ["BoltzTraP2 interpolated the bands from 1107 irreducible k-points. The sums over the Fermi surface are at 300 K, without spin–orbit coupling. The plasma frequency is Drude's, unscreened. All electrons are taken to have one mean free path λ, which isn't calculated. Correlations that make electrons heavier are left out.", "The remaining notes are on the crystal's structure and ground state.", "r²SCAN puts the magnetic metals Cr, Fe and Co too low in energy beside many of their compounds, so one that has been made can seem unstable, most of all where that element is among its competing phases."], "values": {"plasma_frequency_eV": 2.73, "rms_fermi_velocity_1e5_m_per_s": 2.86, "resistivity_times_mean_free_path_1e-16_ohm_m2": 20.6, "lowest_plasma_frequency_eV": 1.94, "highest_plasma_frequency_eV": 3.21, "resistivity_times_mean_free_path_along_best_axis_1e-16_ohm_m2": 15.8, "resistivity_times_mean_free_path_along_worst_axis_1e-16_ohm_m2": 36.6}, "structure": {"cell": {"a": 9.893, "b": 3.906, "c": 7.46, "beta": 107.41}, "sites": [["Sc", "2a", 0, 0, 0], ["Sc", "4i", 0.3782, 0, 0.3067], ["Co", "4i", 0.3109, 0, 0.6314], ["Si", "4i", 0.0937, 0, 0.4063], ["Si", "4i", 0.2828, 0, 0.9217]], "relaxed_in": "r²SCAN", "starting_structure": "a calculated one from the Alexandria database"}, "ground_state": {"method": "r²SCAN", "program": "dft", "energy_above_hull_meV_per_atom": 24, "magnetic_order": "none"}, "notes_on_the_results": {"notes": ["The plasma frequency is 3.21 eV at 9° from [10−1], 2.88 along b and 1.94 at 22° from the normal to the ab plane, with a root mean square of 2.73. On their own k-mesh, these sums have 0.53 states per eV and atom at the Fermi level.", "The resistivity times λ is 15.8 × 10⁻¹⁶ Ω m² at 19° from a, 18.1 along b and 36.6 at 19° from the normal to the ab plane, with a harmonic mean of 20.6."]}, "run_times": {"this_property": ["r²SCAN single point with band energies, 5 runs (9 atoms, 384 k-points): from 12 s (bands at 164 k-points) to 16 s (bands at 320 k-points) on 16 vCPUs (AMD EPYC), summing to 69 s.", "BoltzTraP2, band interpolation and Boltzmann transport, 3 runs (9 atoms, 5 bands): from 3 s (164 irreducible k-points) to 6 s (1,107 irreducible k-points) on 4 vCPUs (AMD EPYC), summing to 12 s.", "Together these used 19 vCPU-minutes."]}}